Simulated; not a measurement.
{"formula": "MgRuGe", "space_group": "Pnma", "property": "optical response and colour of a metal", "method": {"name": "r²SCAN", "program": "dft", "known_error": "In our tests on 21 metals, its reflectance near 633 nm missed the measured one by 4 percentage points in the median, but by 19 to 28 in copper, TiN and AuAl₂, and in an earlier test by 38 in VN."}, "notes": ["The spectrum is that of independent particles, without local fields or spin–orbit coupling. The free electrons' damping isn't calculated, but taken as 0.1 eV. The transitions between bands are smeared by 0.1 eV, and their lifetimes, which would smooth peaks and dips, are left out.", "A reflectance is a flat surface's at normal incidence, and the colour is that of its mirror reflection in daylight. They and ε are means over polarisations. The film is free-standing and has that mean ε, and the sunlight is AM1.5G. The sphere is far smaller than the wavelength, and a value for a range is a mean over photon energy. The dip is the lowest clear local minimum from 390 to 750 nm, and its place is only rough.", "The lowest plasmon is taken as the first energy at which ε₁ rises through zero with an ε₂ under 2, or under 5 if that zero is sharp. The strongest peak of energy loss can lie far higher. Over 8 eV ε₁ often grazes zero, so the plasmon can be many eV wide, and another zero could have counted. Its energy hasn't been tested against measurement."], "values": {"unscreened_plasma_energy_of_free_electrons_eV": 2.83, "least_unscreened_plasma_energy_over_polarisations_eV": 2.7, "polarisation_of_plasmon_and_onset": "none, as they are those of the mean ε", "lowest_plasmon_eV": 18.6, "interband_onset_eV": null, "reflectance_percent": {"450 nm": 42, "550 nm": 48, "633 nm": 53, "650 nm": 54}, "permittivity_at_633_nm": {"ε1": -2.1, "ε2": 19}, "dip_in_reflectance": {"wavelength_nm": 490, "reflectance_percent": 41}, "interband_ε2": {"0.5 eV": 41, "0.75 eV": 42, "1 eV": 34, "1.25 eV": 34, "1.5 eV": 25, "2 eV": 18, "3 eV": 14, "5 eV": 7.8}, "plasmonic_quality_−ε1/ε2_at_633_nm": 0.11, "colour_CIELAB": {"L*": 75, "a*": 3, "b*": 7, "C*": 7}, "sunlight_absorbed_by_an_opaque_piece_percent": 46, "daylight_through_a_10_nm_film_percent": 30, "width_of_hyperbolic_range_eV": 0.0, "absorption_of_a_small_sphere_in_water_um2_per_um3": {"400 to 700 nm": 15, "700 to 1350 nm": 5.1}, "mean_interband_ε2_from_800_to_2500_nm": 35}, "structure": {"cell": {"a": 6.759, "b": 4.044, "c": 7.142}, "sites": [["Mg", "4c", 0.0117, 0.25, 0.1664], ["Ru", "4c", 0.1525, 0.25, 0.5483], ["Ge", "4c", 0.2936, 0.25, 0.8665]], "relaxed_in": "r²SCAN", "starting_structure": "a calculated one from the Alexandria database"}, "ground_state": {"method": "r²SCAN", "program": "dft", "energy_above_hull_meV_per_atom": 38, "magnetic_order": "none"}, "notes_on_the_results": {"notes": ["The free electrons' plasma energy is 2.83 eV (2.9 along a, 2.9 along b and 2.7 along c). The mean ε₁ first rises through zero at 0.49 eV, but with an ε₂ of 49 that is too damped to count as a plasmon. The lowest zero that is sharp, or has little loss, is the plasmon at 18.60 eV.", "The mean ε₂ of the transitions between bands is already over 1 at 0.3 eV, the lowest energy that is looked at, so no onset is given. A clear window, in which it stays under 1 just above the plasmon, is looked for only where the plasmon lies under 5 eV.", "At 633 nm, by axis, ε is 0.47 + 13i along a, −0.29 + 17i along b and −6.4 + 27i along c. Depending on the polarisation, it reflects 46% along a, 51% along b and 63% along c, a contrast of 17 points.", "The absorption of a small sphere of it in water has no strong, clear peak between 0.5 and 5 eV, but rises to 57 μm² per μm³ by 5 eV. The sphere's plasmon needs ε₁ near −3.5 and a small ε₂.", "From 2.96 eV to 5.92 eV, ε₁ is negative for one polarisation and positive for another, and that is the widest of several such stretches. But to count as hyperbolic it has to be larger in size than ε₂ in both, and no such range is 0.05 eV wide. Within that stretch it comes nearest at 3.52 eV, where ε is 8.9 + 15i along a, −2.3 + 11i along b and −3.9 + 12i along c.", "The remaining notes are on the crystal's structure and ground state.", "The crystal lies 38 meV per atom above another structure of this formula, one from OQMD in space group P4/nmm."]}, "run_times": {"this_property": ["r²SCAN single point with independent-particle optics (12 atoms, 320 k-points, 160-point k-mesh for the optics, 161 bands, k·p interpolation between the k-points): 2.7 min on 4 vCPUs (Intel Xeon)."]}}